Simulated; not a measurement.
{"formula": "Li2CdGeCl6", "space_group": "R3", "property": "orbital make-up of the electronic states", "method": {"name": "r²SCAN, with Löwdin's projections of the states", "program": "our DFT code", "known_error": "In our tests on 61 crystals, our DFT code and VASP agreed within 0.05 eV on a centre and 1 point on a share nine times in ten, but another choice of orbitals often changes a share by 10 to 60% of itself, and typically moves a centre by 0.1 eV, or by 0.3 for an early metal's d and 0.7 for a metal's p."}, "notes": ["Our DFT code projects the states on free atoms' orbitals, made orthogonal by Löwdin's method, and our own script averages over energy, so counts and shares are approximate.", "A shell's centre is the mean energy of the middle 80% of its filled states, over all its element's atoms, and its marks are the means around their 10% and 90% points. Its count includes its share of the bonds, so a formally empty shell has one too.", "In our tests against measurement (in arXiv:1505.05245 and arXiv:2007.11150), r²SCAN put the d states of Zn and Cd 1.6 to 3.2 eV too high.", "Energies are from the valence-band top, and states are counted down to −17 eV. A shell may have gaps between its marks, so its centre is a mean and needn't be a level. Weight in a distant band can pull a mark far out, and the centre too.", "The shares of the highest filled and the lowest empty state are means over any states that are degenerate with them. Those within 0.3 eV can differ, since a flatter band nearby can outweigh that state.", "The remaining notes are on the crystal's structure and ground state.", "The gap of a halide in r²SCAN is typically 25 to 35% too narrow, by our tests."], "caution": "Some of these results are doubtful; see the notes after them.", "values": {"filled_shells": {"Cd 4d": {"electrons_per_atom": 10.0, "centre_eV": -7.45, "lower_mark_eV": -7.7, "upper_mark_eV": -6.9}, "Ge 4s": {"electrons_per_atom": 2.0, "centre_eV": -5.48, "lower_mark_eV": -8.9, "upper_mark_eV": -0.1}, "Ge 4p": {"electrons_per_atom": 1.4, "centre_eV": null, "lower_mark_eV": null, "upper_mark_eV": -2.3}, "Cl 3p": {"electrons_per_atom": 5.6, "centre_eV": -2.3, "lower_mark_eV": -4.0, "upper_mark_eV": -1.2}}, "shares_within_0.3_eV_of_the_valence_band_top_percent": {"Cl 3p": 72, "Ge 4s": 25, "Cd 4d": 1, "the rest": 2}, "shares_within_0.3_eV_of_the_conduction_band_bottom_percent": {"Ge 4p": 36, "Cl 3p": 17, "the rest": 48}, "shares_of_the_highest_filled_state_percent": {"Cl 3p": 71, "Ge 4s": 26, "Cd 4d": 1, "the rest": 1}, "shares_of_the_lowest_empty_state_percent": {"Ge 4p": 37, "Cl 3p": 16, "the rest": 47}}, "structure": {"cell": {"a": 6.529, "c": 17.929}, "sites": [["Li", "3a", 0, 0, 0], ["Li", "3a", 0, 0, 0.4966], ["Cd", "3a", 0, 0, 0.1943], ["Ge", "3a", 0, 0, 0.6921], ["Cl", "9b", 0.0123, 0.3207, 0.5956], ["Cl", "9b", 0.0143, 0.6494, 0.7629]], "relaxed_in": "r²SCAN", "starting_structure": "a calculated one from the Alexandria database"}, "ground_state": {"method": "r²SCAN", "program": "our DFT code", "energy_above_hull_meV_per_atom": 46, "magnetic_order": "none"}, "notes_on_the_results": {"notes": ["Part of Ge 4p lies far down, among the s bands, which pull its lower mark down to −14.6 eV, and can pull its centre too, which comes out at −4.92 eV, so neither is given as a value.", "The rest of the states lies in shells that aren't named, such as most elements' outer s, or in no orbital, as between the atoms. At the conduction-band bottom it is so large that the named shells are a poor description. Most metals' empty p shells aren't projected on, so their neighbours' counts and shares take in part of that weight."]}, "run_times": {"this_property": ["Our DFT code, r²SCAN single point with density of states (10 atoms, 5×5×5 k-mesh, 11×11×11 k-mesh for the density of states): 58 s on 16 vCPUs (Intel Xeon)."]}}